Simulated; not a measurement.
{"material": "amorphous Al₀.₆Ti₀.₄O₁.₇ on InGaAs₂", "family": "amorphous insulators on silicon, germanium and other cubic channels", "design": {"channel": "InGaAs2", "host": "Al", "guest": "Ti", "share": 0.4, "nitrogen": 0}, "what": "one periodic stack of amorphous Al₀.₆Ti₀.₄O₁.₇ and InGaAs₂(001), with two interfaces", "formula": "Al36Ga24In24Ti24As40O114", "method": "A stack is periodic, with two abrupt interfaces on InGaAs₂(001), and has no native oxide, interlayer, hydrogen or fixed charge. Both of the channel's faces end in Ga and In. The insulator has just enough extra anions to take the electrons of the faces' cut bonds. The channel is an unstrained, ordered cell of eight atoms, and not a random alloy. The insulator was melted and quenched between the faces by the learned potential PET-MAD, with every mass set to 25 u, under restraints that keep the channel whole, its back bonds free of anions, the anions apart and the film unpolarised. Then r²SCAN relaxed it for up to about eight steps at one k-point, with the channel's inner planes held, and lined up the two sides by the potentials at their atoms. The insulator's edges are medians over 6 cells of the glass alone, which PET-MAD quenched and r²SCAN relaxed. They are from PBE0 with 1/ε∞ of exact exchange, in one snapshot of PET-MAD's zero-point and 300 K vibrations. The channel's edges are HSE06's at r²SCAN's lattice, with the valence edge raised as spin–orbit coupling raises r²SCAN's. The code is our DFT code, but for the channel's lattice and spin–orbit shift and the glass's ε∞, which are VASP's.", "check_against_measurements": {"summary": "This method failed its check, against internal photoemission from one group on 12 channels and photoemission from seven groups on silicon. Between channels, a change in the insulator's conduction edge over the channel's valence edge was 0.68 eV off (root mean square), where 0.5 was allowed and predicting no change gives 0.70. A change of insulator was 0.69 eV off for electrons, against 0.64, and 0.87 for holes, against 0.92. Without silica, both were about twice as far off as predicting no change. Against internal photoemission, the conduction edges of insulators other than silica lay 0.5 eV too low on silicon, on average, and 0.5 eV too high on germanium. Barriers for holes were 0.7 eV too high on average, and Al₂O₃'s and HfO₂'s on silicon 0.9 to 2.3 eV too high. Nine of the alloy channels weren't compared, SiGe among them. The channel's gap, which the barrier for electrons subtracts, is unchecked, as are the density, the permittivity and the bonds.", "properties": {}}, "caveats": ["The potential feels no long-range field, and it sets where the ions near the interface end up, and so the interface's dipole. Melting eight pairs again in r²SCAN moved their mean barriers by up to 0.7 eV, and the standard errors leave that out.", "A stack has a gap if r²SCAN gives it over 0.3 eV at its one k-point. The others are averaged in, and the mean is unsound if they are the majority.", "By our own rule, a cell is partly crystallised if its cations' strongest Bragg peak is over half a perfect crystal's. Glassy ones have 0.15 to 0.4 of it, and some lie between.", "The hybrid's gaps of these glasses can miss those of real films by about 2 eV either way. Silica's is 9.9 eV against a measured 8.9 (Afanas'ev and Stesmans, 2000)."], "against_photoemission": "This very pair wasn't compared. In the check's Al₂O₃ on InGaAs₂, the insulator's conduction edge over the channel's valence edge is 0.27 eV below one group's measured value, and the barrier for holes is 1.33 eV above what follows from that group's gap of the insulator. This design may miss by another amount.", "this_stack": {"electron_barrier_ev": 2.132, "hole_barrier_ev": 3.201, "r2scan_gap_at_one_k_point_ev": 1.488}, "mean_of_all_stacks": {"electron_barrier_ev": 2.024, "hole_barrier_ev": 3.308, "percent_with_a_gap": 100.0}, "partly_crystallised": false, "strongest_bragg_peak_of_the_cations": 0.149, "mean_atom_of_the_channel_faces": {"bonds_to_insulator_anions": 2.188, "bonds_to_insulator_cations": 0.312, "bonds_along_the_face": 0.0, "share_with_under_four_bonds": 0.062}, "largest_force_left_ev_angstrom": 0.097, "quench_ps": 13.8, "structure_from_learned_potential": {"lattice_angstrom": [[11.782, 0.0, 0.0], [0.0, 11.782, 0.0], [0.0, 0.0, 32.132]], "sites_fractional": [["Ga", 0.981, 0.9971, 0.459], ["In", 0.2706, 0.2738, 0.448], ["Ga", 0.0167, 0.5103, 0.4562], ["In", 0.2238, 0.7398, 0.4561], ["Ga", 0.4779, 0.9625, 0.4488], ["In", 0.794, 0.304, 0.4652], ["Ga", 0.4841, 0.4865, 0.4564], ["In", 0.7659, 0.7581, 0.4725], ["As", 0.1196, 0.3858, 0.4067], ["As", 0.3889, 0.1225, 0.4099], ["As", 0.1006, 0.8759, 0.412], ["As", 0.3823, 0.6294, 0.4142], ["As", 0.6191, 0.3706, 0.4157], ["As", 0.8915, 0.146, 0.4142], ["As", 0.6202, 0.8514, 0.4123], ["As", 0.8806, 0.6288, 0.4171], ["Ga", 0.0041, 0.2528, 0.3651], ["In", 0.2447, 0.9978, 0.3673], ["Ga", 0.994, 0.7481, 0.3666], ["In", 0.2577, 0.5086, 0.3645], ["Ga", 0.505, 0.2489, 0.3661], ["In", 0.7523, 0.0027, 0.3709], ["Ga", 0.4995, 0.7461, 0.3657], ["In", 0.7482, 0.5018, 0.3683], ["As", 0.1151, 0.125, 0.3208], ["As", 0.385, 0.375, 0.3208], ["As", 0.1151, 0.625, 0.3208], ["As", 0.385, 0.875, 0.3208], ["As", 0.6151, 0.125, 0.3208], ["As", 0.885, 0.375, 0.3208], ["As", 0.6151, 0.625, 0.3208], ["As", 0.885, 0.875, 0.3208], ["Ga", 0.0, 0.0, 0.275], ["In", 0.25, 0.25, 0.275], ["Ga", 0.0, 0.5, 0.275], ["In", 0.25, 0.75, 0.275], ["Ga", 0.5, 0.0, 0.275], ["In", 0.75, 0.25, 0.275], ["Ga", 0.5, 0.5, 0.275], ["In", 0.75, 0.75, 0.275], ["As", 0.1151, 0.375, 0.2292], ["As", 0.385, 0.125, 0.2292], ["As", 0.1151, 0.875, 0.2292], ["As", 0.385, 0.625, 0.2292], ["As", 0.6151, 0.375, 0.2292], ["As", 0.885, 0.125, 0.2292], ["As", 0.6151, 0.875, 0.2292], ["As", 0.885, 0.625, 0.2292], ["Ga", 0.0, 0.25, 0.1833], ["In", 0.25, 0.0, 0.1833], ["Ga", 0.0, 0.75, 0.1833], ["In", 0.25, 0.5, 0.1833], ["Ga", 0.5, 0.25, 0.1833], ["In", 0.75, 0.0, 0.1833], ["Ga", 0.5, 0.75, 0.1833], ["In", 0.75, 0.5, 0.1833], ["As", 0.1151, 0.125, 0.1375], ["As", 0.385, 0.375, 0.1375], ["As", 0.1151, 0.625, 0.1375], ["As", 0.385, 0.875, 0.1375], ["As", 0.6151, 0.125, 0.1375], ["As", 0.885, 0.375, 0.1375], ["As", 0.6151, 0.625, 0.1375], ["As", 0.885, 0.875, 0.1375], ["Ga", 0.9948, 0.0079, 0.0923], ["In", 0.248, 0.2558, 0.0911], ["Ga", 0.0027, 0.4986, 0.0897], ["In", 0.2514, 0.7493, 0.0902], ["Ga", 0.5009, 0.9961, 0.0923], ["In", 0.7493, 0.2549, 0.0917], ["Ga", 0.501, 0.4976, 0.0944], ["In", 0.7514, 0.749, 0.0901], ["As", 0.1224, 0.3821, 0.0415], ["As", 0.3792, 0.1203, 0.0468], ["As", 0.1106, 0.8859, 0.0445], ["As", 0.3861, 0.6145, 0.0504], ["As", 0.628, 0.3978, 0.0474], ["As", 0.8877, 0.135, 0.0463], ["As", 0.6226, 0.8853, 0.0454], ["As", 0.8783, 0.614, 0.0419], ["Ga", 0.0003, 0.2582, 0.9971], ["In", 0.2187, 0.0327, 0.9968], ["Ga", 0.9674, 0.7753, 0.007], ["In", 0.2626, 0.501, 0.994], ["Ga", 0.531, 0.2375, 0.0194], ["In", 0.7505, 0.0167, 0.9982], ["Ga", 0.5145, 0.7358, 0.0094], ["In", 0.7398, 0.5272, 0.9811], ["O", 0.7985, 0.1837, 0.7456], ["Ti", 0.8494, 0.7782, 0.6981], ["O", 0.3042, 0.8116, 0.614], ["O", 0.0464, 0.5173, 0.9028], ["Al", 0.7693, 0.5707, 0.8664], ["O", 0.6235, 0.7095, 0.774], ["Al", 0.2483, 0.954, 0.6069], ["O", 0.7046, 0.048, 0.5592], ["Ti", 0.6727, 0.5124, 0.5367], ["O", 0.8799, 0.064, 0.8631], ["O", 0.448, 0.8436, 0.5475], ["Ti", 0.0376, 0.5852, 0.6373], ["O", 0.5541, 0.7734, 0.6258], ["Al", 0.0598, 0.7075, 0.7121], ["O", 0.7293, 0.226, 0.9022], ["O", 0.9061, 0.9273, 0.5721], ["Al", 0.0536, 0.873, 0.5453], ["Ti", 0.0079, 0.1652, 0.8476], ["O", 0.0102, 0.7488, 0.9493], ["O", 0.3174, 0.0107, 0.7054], ["O", 0.1663, 0.9404, 0.7732], ["O", 0.9769, 0.1067, 0.7906], ["Ti", 0.1482, 0.8231, 0.8225], ["Ti", 0.4511, 0.6862, 0.7691], ["Al", 0.0512, 0.5729, 0.8531], ["O", 0.2063, 0.0788, 0.6338], ["Ti", 0.718, 0.0139, 0.5018], ["O", 0.5178, 0.9613, 0.6831], ["Al", 0.1272, 0.3685, 0.703], ["Al", 0.7815, 0.0839, 0.9059], ["Al", 0.4455, 0.8503, 0.6003], ["Al", 0.5174, 0.7559, 0.87], ["O", 0.72, 0.365, 0.5261], ["Al", 0.8784, 0.6581, 0.564], ["Al", 0.6738, 0.628, 0.7282], ["O", 0.3197, 0.6087, 0.7405], ["O", 0.112, 0.1719, 0.9701], ["O", 0.3653, 0.4001, 0.4816], ["O", 0.6715, 0.4787, 0.7385], ["Al", 0.9546, 0.4084, 0.9151], ["O", 0.2914, 0.5992, 0.5325], ["O", 0.0588, 0.9952, 0.5104], ["O", 0.9783, 0.0868, 0.6362], ["Al", 0.7314, 0.4041, 0.7837], ["Ti", 0.022, 0.9698, 0.7601], ["O", 0.4043, 0.2145, 0.6386], ["O", 0.8432, 0.8428, 0.8833], ["O", 0.0169, 0.2823, 0.7232], ["O", 0.8058, 0.6308, 0.9221], ["Al", 0.1314, 0.7099, 0.9209], ["O", 0.6511, 0.0098, 0.905], ["O", 0.102, 0.904, 0.5979], ["O", 0.6052, 0.0268, 0.7602], ["O", 0.3233, 0.2983, 0.8356], ["O", 0.8383, 0.9344, 0.47], ["O", 0.5619, 0.5437, 0.5008], ["O", 0.1916, 0.7974, 0.5227], ["O", 0.1528, 0.4166, 0.5345], ["Al", 0.0569, 0.3159, 0.5178], ["Ti", 0.6481, 0.8669, 0.7799], ["Al", 0.8044, 0.3072, 0.8673], ["O", 0.4342, 0.4074, 0.7061], ["Al", 0.9741, 0.9459, 0.6219], ["O", 0.7832, 0.9119, 0.7975], ["Al", 0.194, 0.1867, 0.9232], ["O", 0.9854, 0.8319, 0.7308], ["O", 0.9103, 0.5922, 0.8299], ["O", 0.1936, 0.4198, 0.7516], ["O", 0.2351, 0.8272, 0.9219], ["O", 0.7759, 0.7401, 0.5926], ["O", 0.8259, 0.4419, 0.8873], ["O", 0.0572, 0.2789, 0.6417], ["Al", 0.6149, 0.2747, 0.9334], ["O", 0.6429, 0.5489, 0.5901], ["O", 0.9521, 0.3856, 0.4878], ["Ti", 0.9241, 0.2605, 0.7649], ["Al", 0.1448, 0.6526, 0.5387], ["Ti", 0.1134, 0.1522, 0.6673], ["Al", 0.5398, 0.5437, 0.836], ["O", 0.393, 0.0766, 0.8634], ["O", 0.054, 0.6084, 0.7537], ["O", 0.4529, 0.8848, 0.8943], ["O", 0.4088, 0.4714, 0.9599], ["O", 0.7824, 0.1635, 0.5048], ["O", 0.3916, 0.3994, 0.577], ["Al", 0.1965, 0.5748, 0.7725], ["O", 0.6013, 0.3031, 0.7717], ["O", 0.2563, 0.3161, 0.9164], ["O", 0.4419, 0.6776, 0.9128], ["O", 0.9292, 0.3669, 0.9659], ["O", 0.1099, 0.6098, 0.4842], ["O", 0.7008, 0.9431, 0.6303], ["Al", 0.3244, 0.8792, 0.5238], ["O", 0.4602, 0.1596, 0.7096], ["O", 0.9309, 0.5557, 0.5983], ["Ti", 0.7158, 0.2161, 0.557], ["O", 0.354, 0.5888, 0.6478], ["O", 0.4033, 0.992, 0.6157], ["Ti", 0.4168, 0.2513, 0.5829], ["O", 0.2278, 0.6358, 0.9536], ["Al", 0.3398, 0.7399, 0.9453], ["O", 0.8984, 0.867, 0.6575], ["O", 0.4519, 0.6819, 0.8272], ["O", 0.3495, 0.8945, 0.4705], ["O", 0.0411, 0.2099, 0.5584], ["O", 0.2384, 0.9203, 0.8485], ["O", 0.138, 0.1384, 0.8731], ["O", 0.0988, 0.4814, 0.6704], ["O", 0.0408, 0.2991, 0.8128], ["O", 0.8511, 0.0553, 0.9508], ["Al", 0.325, 0.15, 0.822], ["Ti", 0.5508, 0.0132, 0.8644], ["O", 0.0934, 0.0636, 0.718], ["O", 0.5199, 0.6259, 0.7154], ["O", 0.6872, 0.489, 0.8263], ["O", 0.5831, 0.0383, 0.4811], ["O", 0.5639, 0.2309, 0.5692], ["O", 0.216, 0.1869, 0.7825], ["O", 0.1493, 0.6299, 0.5956], ["Ti", 0.1869, 0.3417, 0.8017], ["O", 0.6251, 0.1868, 0.9793], ["Ti", 0.8587, 0.7716, 0.931], ["Al", 0.2529, 0.6828, 0.6323], ["Al", 0.534, 0.4235, 0.7476], ["O", 0.9494, 0.2734, 0.8844], ["O", 0.7075, 0.8573, 0.5247], ["Ti", 0.1683, 0.1221, 0.5363], ["O", 0.8208, 0.6574, 0.7441], ["O", 0.1416, 0.2093, 0.4891], ["Ti", 0.3155, 0.9535, 0.8948], ["O", 0.6266, 0.6409, 0.8722], ["O", 0.7905, 0.6134, 0.5213], ["O", 0.6223, 0.1158, 0.8314], ["O", 0.2738, 0.0598, 0.9362], ["Al", 0.2322, 0.0621, 0.7476], ["O", 0.1023, 0.712, 0.8666], ["O", 0.465, 0.8453, 0.7569], ["O", 0.0009, 0.887, 0.8153], ["O", 0.8226, 0.2435, 0.5944], ["O", 0.4792, 0.5082, 0.7869], ["O", 0.3684, 0.0543, 0.7821], ["O", 0.8772, 0.4254, 0.768], ["Ti", 0.6297, 0.867, 0.6694], ["O", 0.2946, 0.2048, 0.5497], ["Al", 0.3966, 0.5579, 0.6962], ["O", 0.5836, 0.8732, 0.8353], ["Al", 0.9628, 0.2144, 0.607], ["Al", 0.8735, 0.9252, 0.8399], ["O", 0.4886, 0.2557, 0.9088], ["O", 0.2317, 0.2617, 0.6924], ["O", 0.3978, 0.8133, 0.9858], ["O", 0.998, 0.7304, 0.5437], ["O", 0.1542, 0.7092, 0.672], ["Al", 0.9137, 0.5724, 0.7732], ["O", 0.7186, 0.8632, 0.7183], ["O", 0.1565, 0.5028, 0.8213], ["O", 0.7868, 0.277, 0.8145], ["Ti", 0.5125, 0.5368, 0.9304], ["Ti", 0.302, 0.4522, 0.5337], ["Al", 0.6645, 0.6686, 0.6204], ["O", 0.7071, 0.691, 0.6738], ["O", 0.2553, 0.9924, 0.5511], ["Ti", 0.672, 0.1657, 0.7801], ["Al", 0.4134, 0.067, 0.6635], ["O", 0.6381, 0.4263, 0.9414], ["O", 0.9472, 0.6591, 0.6781], ["O", 0.2155, 0.7179, 0.7933], ["Ti", 0.4568, 0.9982, 0.7404], ["O", 0.4663, 0.4677, 0.8769], ["Ti", 0.7558, 0.899, 0.5782], ["Al", 0.3824, 0.3388, 0.8879], ["O", 0.828, 0.8298, 0.9833], ["O", 0.5928, 0.6331, 0.975], ["Al", 0.382, 0.2733, 0.6896]]}, "structure_after_r2scan": {"lattice_angstrom": [[11.782, 0.0, 0.0], [0.0, 11.782, 0.0], [0.0, 0.0, 32.132]], "sites_fractional": [["Ga", 0.9781, 0.994, 0.4594], ["In", 0.2668, 0.2674, 0.4495], ["Ga", 0.0153, 0.5038, 0.4564], ["In", 0.2206, 0.7353, 0.4555], ["Ga", 0.4756, 0.9599, 0.4492], ["In", 0.7922, 0.2993, 0.4657], ["Ga", 0.4807, 0.4818, 0.4561], ["In", 0.7638, 0.7548, 0.4718], ["As", 0.1194, 0.381, 0.4071], ["As", 0.3878, 0.1207, 0.4104], ["As", 0.0983, 0.8736, 0.4122], ["As", 0.3819, 0.628, 0.4146], ["As", 0.6175, 0.3666, 0.4161], ["As", 0.8899, 0.1436, 0.4144], ["As", 0.6183, 0.8489, 0.4125], ["As", 0.8805, 0.6263, 0.4173], ["Ga", 0.0026, 0.2509, 0.3651], ["In", 0.2434, 0.9962, 0.3677], ["Ga", 0.993, 0.7459, 0.3664], ["In", 0.2564, 0.5069, 0.365], ["Ga", 0.5031, 0.2478, 0.3662], ["In", 0.75, 0.0008, 0.3712], ["Ga", 0.4976, 0.7446, 0.3656], ["In", 0.7461, 0.4996, 0.3689], ["As", 0.1151, 0.125, 0.3208], ["As", 0.385, 0.375, 0.3208], ["As", 0.1151, 0.625, 0.3208], ["As", 0.385, 0.875, 0.3208], ["As", 0.6151, 0.125, 0.3208], ["As", 0.885, 0.375, 0.3208], ["As", 0.6151, 0.625, 0.3208], ["As", 0.885, 0.875, 0.3208], ["Ga", 0.0, 0.0, 0.275], ["In", 0.25, 0.25, 0.275], ["Ga", 0.0, 0.5, 0.275], ["In", 0.25, 0.75, 0.275], ["Ga", 0.5, 0.0, 0.275], ["In", 0.75, 0.25, 0.275], ["Ga", 0.5, 0.5, 0.275], ["In", 0.75, 0.75, 0.275], ["As", 0.1151, 0.375, 0.2292], ["As", 0.385, 0.125, 0.2292], ["As", 0.1151, 0.875, 0.2292], ["As", 0.385, 0.625, 0.2292], ["As", 0.6151, 0.375, 0.2292], ["As", 0.885, 0.125, 0.2292], ["As", 0.6151, 0.875, 0.2292], ["As", 0.885, 0.625, 0.2292], ["Ga", 0.0, 0.25, 0.1833], ["In", 0.25, 0.0, 0.1833], ["Ga", 0.0, 0.75, 0.1833], ["In", 0.25, 0.5, 0.1833], ["Ga", 0.5, 0.25, 0.1833], ["In", 0.75, 0.0, 0.1833], ["Ga", 0.5, 0.75, 0.1833], ["In", 0.75, 0.5, 0.1833], ["As", 0.1151, 0.125, 0.1375], ["As", 0.385, 0.375, 0.1375], ["As", 0.1151, 0.625, 0.1375], ["As", 0.385, 0.875, 0.1375], ["As", 0.6151, 0.125, 0.1375], ["As", 0.885, 0.375, 0.1375], ["As", 0.6151, 0.625, 0.1375], ["As", 0.885, 0.875, 0.1375], ["Ga", 0.9963, 0.0058, 0.092], ["In", 0.2491, 0.2538, 0.091], ["Ga", 0.0034, 0.4969, 0.09], ["In", 0.2511, 0.7495, 0.0901], ["Ga", 0.5015, 0.9951, 0.092], ["In", 0.7511, 0.2524, 0.0915], ["Ga", 0.5014, 0.497, 0.0942], ["In", 0.7532, 0.7462, 0.0903], ["As", 0.1203, 0.3787, 0.0415], ["As", 0.3788, 0.1175, 0.0462], ["As", 0.1099, 0.8832, 0.0434], ["As", 0.3838, 0.6117, 0.0503], ["As", 0.6285, 0.3947, 0.0471], ["As", 0.8863, 0.1293, 0.0457], ["As", 0.6213, 0.8787, 0.0456], ["As", 0.8767, 0.6072, 0.0422], ["Ga", 0.9981, 0.2525, 0.9974], ["In", 0.2191, 0.0305, 0.9965], ["Ga", 0.9682, 0.7662, 0.0073], ["In", 0.2608, 0.4974, 0.994], ["Ga", 0.5302, 0.235, 0.0191], ["In", 0.7568, 0.9987, 0.9985], ["Ga", 0.5149, 0.7288, 0.0091], ["In", 0.7393, 0.5145, 0.9813], ["O", 0.7921, 0.1711, 0.7453], ["Ti", 0.8447, 0.7676, 0.6983], ["O", 0.3002, 0.8012, 0.614], ["O", 0.0443, 0.4981, 0.9017], ["Al", 0.7678, 0.5602, 0.8662], ["O", 0.6191, 0.6995, 0.773], ["Al", 0.2445, 0.9439, 0.6068], ["O", 0.7032, 0.0418, 0.5601], ["Ti", 0.6694, 0.5063, 0.5362], ["O", 0.876, 0.05, 0.8631], ["O", 0.4437, 0.8351, 0.5473], ["Ti", 0.0321, 0.5771, 0.6365], ["O", 0.551, 0.7651, 0.6253], ["Al", 0.0546, 0.6966, 0.7117], ["O", 0.7256, 0.2142, 0.9016], ["O", 0.9021, 0.9187, 0.5723], ["Al", 0.05, 0.8654, 0.5452], ["Ti", 0.0036, 0.1527, 0.8478], ["O", 0.0097, 0.7382, 0.9497], ["O", 0.312, 0.9989, 0.705], ["O", 0.162, 0.9286, 0.7733], ["O", 0.9713, 0.0949, 0.7902], ["Ti", 0.1456, 0.8114, 0.8229], ["Ti", 0.4475, 0.6721, 0.7691], ["Al", 0.0495, 0.5613, 0.8537], ["O", 0.2021, 0.0687, 0.6333], ["Ti", 0.7152, 0.0089, 0.5024], ["O", 0.5127, 0.951, 0.6831], ["Al", 0.1178, 0.3549, 0.7001], ["Al", 0.7784, 0.0733, 0.906], ["Al", 0.4411, 0.8402, 0.6], ["Al", 0.5167, 0.7473, 0.8696], ["O", 0.7175, 0.3589, 0.5262], ["Al", 0.8737, 0.6511, 0.5633], ["Al", 0.6692, 0.6165, 0.7275], ["O", 0.3149, 0.5966, 0.7404], ["O", 0.1116, 0.169, 0.9696], ["O", 0.3616, 0.3956, 0.4814], ["O", 0.6676, 0.4673, 0.7382], ["Al", 0.9486, 0.395, 0.9146], ["O", 0.2901, 0.5949, 0.5332], ["O", 0.0554, 0.9897, 0.5113], ["O", 0.9756, 0.0779, 0.6357], ["Al", 0.7263, 0.3931, 0.7836], ["Ti", 0.017, 0.9569, 0.7611], ["O", 0.3989, 0.2062, 0.6382], ["O", 0.8398, 0.8261, 0.8829], ["O", 0.0107, 0.2712, 0.7241], ["O", 0.8041, 0.6169, 0.9227], ["Al", 0.1332, 0.7083, 0.9215], ["O", 0.6496, 0.9965, 0.9049], ["O", 0.098, 0.8944, 0.5979], ["O", 0.5992, 0.0133, 0.7597], ["O", 0.3214, 0.2903, 0.833], ["O", 0.8365, 0.9301, 0.471], ["O", 0.5559, 0.5367, 0.5015], ["O", 0.1879, 0.7914, 0.5224], ["O", 0.1523, 0.411, 0.5344], ["Al", 0.0553, 0.3103, 0.5186], ["Ti", 0.6457, 0.8571, 0.7794], ["Al", 0.7989, 0.2956, 0.8663], ["O", 0.4285, 0.397, 0.7064], ["Al", 0.97, 0.9361, 0.6219], ["O", 0.7818, 0.8986, 0.7971], ["Al", 0.1933, 0.1814, 0.9226], ["O", 0.9807, 0.8197, 0.7316], ["O", 0.9084, 0.5828, 0.8299], ["O", 0.1859, 0.4076, 0.7503], ["O", 0.2348, 0.8237, 0.9223], ["O", 0.7727, 0.7324, 0.5928], ["O", 0.8217, 0.4297, 0.8864], ["O", 0.0515, 0.2701, 0.6452], ["Al", 0.6105, 0.2666, 0.9318], ["O", 0.6407, 0.5405, 0.5898], ["O", 0.9506, 0.3797, 0.4885], ["Ti", 0.9182, 0.2484, 0.7656], ["Al", 0.1422, 0.6464, 0.5383], ["Ti", 0.1095, 0.138, 0.6681], ["Al", 0.5388, 0.5357, 0.8361], ["O", 0.3907, 0.0684, 0.8618], ["O", 0.0483, 0.5961, 0.7526], ["O", 0.4504, 0.8765, 0.8936], ["O", 0.4076, 0.4616, 0.9607], ["O", 0.7796, 0.1579, 0.5053], ["O", 0.3902, 0.3922, 0.5766], ["Al", 0.1904, 0.5621, 0.7715], ["O", 0.5951, 0.2925, 0.7716], ["O", 0.2584, 0.3084, 0.9145], ["O", 0.4431, 0.6703, 0.9127], ["O", 0.9219, 0.3579, 0.9659], ["O", 0.1089, 0.604, 0.4839], ["O", 0.6977, 0.935, 0.6313], ["Al", 0.3211, 0.8728, 0.5233], ["O", 0.455, 0.1492, 0.709], ["O", 0.9255, 0.5476, 0.5975], ["Ti", 0.7138, 0.2106, 0.5574], ["O", 0.3474, 0.5777, 0.6476], ["O", 0.3993, 0.9814, 0.616], ["Ti", 0.4138, 0.2446, 0.5826], ["O", 0.2297, 0.632, 0.9531], ["Al", 0.342, 0.7362, 0.9447], ["O", 0.896, 0.8583, 0.6584], ["O", 0.4496, 0.6729, 0.8271], ["O", 0.3461, 0.8913, 0.4702], ["O", 0.0404, 0.2068, 0.5601], ["O", 0.2372, 0.9089, 0.848], ["O", 0.1348, 0.1299, 0.8731], ["O", 0.0941, 0.4733, 0.6695], ["O", 0.0347, 0.2872, 0.8126], ["O", 0.851, 0.0454, 0.9502], ["Al", 0.3229, 0.1417, 0.8204], ["Ti", 0.5495, 0.0037, 0.8642], ["O", 0.0889, 0.0503, 0.7181], ["O", 0.5149, 0.613, 0.715], ["O", 0.6838, 0.478, 0.8262], ["O", 0.5792, 0.034, 0.4828], ["O", 0.5614, 0.2234, 0.5691], ["O", 0.2097, 0.1744, 0.7825], ["O", 0.1441, 0.6223, 0.5951], ["Ti", 0.1802, 0.331, 0.8005], ["O", 0.6172, 0.1838, 0.9779], ["Ti", 0.8573, 0.7576, 0.9311], ["Al", 0.2474, 0.6729, 0.6321], ["Al", 0.5295, 0.4134, 0.7472], ["O", 0.9431, 0.2596, 0.8841], ["O", 0.7049, 0.8514, 0.5251], ["Ti", 0.1649, 0.114, 0.5375], ["O", 0.8163, 0.6466, 0.7438], ["O", 0.1381, 0.2025, 0.4903], ["Ti", 0.3145, 0.9485, 0.8939], ["O", 0.6278, 0.6346, 0.8708], ["O", 0.7861, 0.6082, 0.5204], ["O", 0.6239, 0.1019, 0.8306], ["O", 0.2735, 0.0549, 0.9355], ["Al", 0.2276, 0.0504, 0.7477], ["O", 0.101, 0.7008, 0.8675], ["O", 0.4577, 0.8316, 0.7562], ["O", 0.9984, 0.8771, 0.8164], ["O", 0.8201, 0.2379, 0.5953], ["O", 0.4783, 0.5001, 0.7867], ["O", 0.3641, 0.0435, 0.7813], ["O", 0.8721, 0.4147, 0.7682], ["Ti", 0.6249, 0.8574, 0.6692], ["O", 0.2942, 0.1959, 0.5491], ["Al", 0.3908, 0.5468, 0.6959], ["O", 0.5809, 0.864, 0.8345], ["Al", 0.9599, 0.2081, 0.6083], ["Al", 0.8692, 0.9115, 0.8404], ["O", 0.4897, 0.2471, 0.9039], ["O", 0.2266, 0.2493, 0.6925], ["O", 0.4019, 0.8095, 0.9846], ["O", 0.994, 0.7231, 0.5432], ["O", 0.1478, 0.7002, 0.6713], ["Al", 0.9092, 0.5614, 0.7733], ["O", 0.7143, 0.8532, 0.7179], ["O", 0.1518, 0.4911, 0.8204], ["O", 0.7814, 0.2659, 0.8137], ["Ti", 0.511, 0.5279, 0.9314], ["Ti", 0.301, 0.448, 0.5335], ["Al", 0.6615, 0.6602, 0.6199], ["O", 0.7023, 0.6808, 0.6737], ["O", 0.2516, 0.9842, 0.5515], ["Ti", 0.6659, 0.1541, 0.7786], ["Al", 0.4095, 0.0582, 0.6633], ["O", 0.635, 0.4177, 0.9401], ["O", 0.9413, 0.6489, 0.6776], ["O", 0.2082, 0.7046, 0.7932], ["Ti", 0.4503, 0.9824, 0.7398], ["O", 0.4635, 0.4618, 0.8767], ["Ti", 0.7511, 0.8924, 0.5783], ["Al", 0.3821, 0.3314, 0.8852], ["O", 0.8284, 0.8205, 0.983], ["O", 0.592, 0.6231, 0.975], ["Al", 0.3767, 0.2633, 0.6894]]}, "definitions": "The barrier for holes is the channel's valence edge less the insulator's, and that for electrons is the insulator's conduction edge less the channel's. By our own rule, the glass's valence edge passes over one filled level for every 20 anions, which in oxides usually puts it 0.2 to 0.7 eV under the highest, and with nitrogen can put it further. Its conduction edge passes over up to as many empty levels that are spread over fewer than ten atoms.", "run_times": ["r²SCAN and HSE06 on the channel's crystal in our DFT code (8 atoms): 279 s on 16 vCPUs (AMD EPYC).", "melt, quench and vibrations of the glass with PET-MAD, 6 runs (116 atoms): 2,642 to 3,675 s each on 4 vCPUs (AMD EPYC).", "r²SCAN relaxation of the glass in our DFT code, 6 runs (116 atoms): 158 to 396 s each on 16 vCPUs (AMD EPYC, Intel Xeon).", "levels of the glass in our DFT code, once with HSE06 and twice with dielectric-dependent PBE0, 6 runs (116 atoms): 231 to 496 s each on 16 vCPUs (AMD EPYC, Intel Xeon).", "melt and quench of the insulator on the channel with PET-MAD, 10 runs (262 atoms): 639 to 1,589 s each on 16 vCPUs (AMD EPYC, Intel Xeon).", "r²SCAN relaxation of the stack in our DFT code, 10 runs (262 atoms): 329 to 545 s each on 16 vCPUs (AMD EPYC)."]}